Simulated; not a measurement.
{"formula": "InUI6", "space_group": "R-3", "property": "effective masses", "method": {"name": "r²SCAN+U without spin–orbit coupling or phonons, as the bare bands' conductivity masses, averaged over each edge's carriers at 300 K", "program": "The DFT code and BoltzTraP2 26.3.1"}, "notes": ["A carrier's mass is the harmonic mean over directions.", "The distance to the next band is the least at one k-point, among the states within 0.1 eV of the edge.", "The masses are averaged over magnetic domains.", "The moments are held in their order, which a real crystal may have lost at 300 K. Another order, even of nearly the same energy, can halve or double a heavy mass.", "These masses can depend strongly on the U, and with the same U two codes differed by a quarter in one of our tests. Real carriers in such a crystal may hop as small polarons, which are left out.", "In reality an actinide's 5f bands are much changed by spin–orbit coupling and by correlation, which are left out, so the figures for any edge that is made of them are only a rough guide.", "The remaining notes are on the crystal's structure and ground state.", "The ground state's moments on uranium are the spins alone, without the orbital moments that spin–orbit coupling brings. The real moments on uranium, and their order, may be quite different, or they may vanish.", "In our tests on UO₂, CeO₂ and CeF₃, the gap in r²SCAN+U was about 1 to 3 eV too narrow (against the measured gaps in Chen and Kaltsoyannis, J. Phys. Chem. C 126, 11426, 2022; Lukens et al., Chemical Science, 2023; and Itoh et al., Journal of Luminescence, 2009).", "With spin–orbit coupling a gap in r²SCAN+U is usually too narrow, so it needn't be nearer the real one than the gap without.", "r²SCAN+U can choose the wrong magnetic order, or give one to a crystal that really has none."], "caution": "Some of these results are doubtful; see the notes after them.", "values": {"electron_mass_mₑ": 1.2, "electron_masses_by_direction_mₑ": {"in the ab plane": 1.2, "along c": 1.1}, "electron_density_of_states_mass_mₑ": 2.9, "effective_density_of_conduction_states_at_300_K_per_cm3": 1.2e+20, "distance_to_the_next_conduction_band_of_its_spin_eV": 0.15, "hole_mass_mₑ": 13, "hole_masses_by_direction_mₑ": {"in the ab plane": 20, "along c": 8.1}, "hole_density_of_states_mass_mₑ": 13, "effective_density_of_valence_states_at_300_K_per_cm3": 1.2e+21, "distance_to_the_next_valence_band_of_its_spin_eV": 0.0}, "structure": {"cell": {"a": 7.508, "c": 20.749}, "sites": [["In", "3a", 0, 0, 0], ["U", "3b", 0, 0, 0.5], ["I", "18f", -0.0102, 0.3188, 0.0812]], "relaxed_in": "r²SCAN+U (U = 1 eV on uranium)", "starting_structure": "a calculated one from the Alexandria database"}, "ground_state": {"method": "r²SCAN+U", "program": "dft", "energy_above_hull_meV_per_atom": 77, "magnetic_order": "antiferromagnetic", "kind_of_order_is_decided_in_this_method": false}, "notes_on_the_results": {"notes": ["The magnetic cell is twice as large as the crystal's primitive cell. That folds the bands, so the next band can be the same one, brought from another wavevector.", "The remaining notes are on the crystal's structure and ground state.", "The magnetic order is undecided, since the lowest states are too close to rank with confidence."], "on_the_method": {"known_error": "We have no test on magnets or on bands as narrow as its holes', whose masses depend strongly on the functional and the U, and whose real carriers often hop as small polarons."}}, "run_times": {"this_property": ["r²SCAN+U single point with band energies, 6 runs (16 atoms, 75 k-points, spin-polarised): from 2.6 min (bands at 40 k-points) to 8.8 min (bands at 320 k-points) on 16 vCPUs (Intel Xeon), summing to 35 min.", "BoltzTraP2, band interpolation and Boltzmann transport (16 atoms, 10 bands, 609 irreducible k-points): 19 s on 4 vCPUs (AMD EPYC).", "Together these used 9.3 vCPU-hours."]}}